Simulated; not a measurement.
{"series": "O going under Al₃Sc(111)", "what_changes": "the coverage", "about": "These values are gathered from the members' own records, and the series may have further members that aren't given here. A pair of members is compared in the methods that have both. The methods disagree on it if two put it in opposite orders, each by more than any stated margin, and it's otherwise too close to tell if one is within that margin. Signs are counted likewise. A percentage is null where the mean size is within the margin. Agreement between methods doesn't show that they're right.", "quantities": [{"quantity": "the shallow state's energy over that on the face, in eV", "methods_and_checks": ["Plane-wave PAW DFT in VASP 6.6.1, with its usual datasets at 450 eV. rev-vdW-DF2 made the structures, from the proposals of the learned potential PET-MAD. RPBE, BEEF-vdW and r²SCAN+rVV10 are single points on those, with all lengths scaled to each one's own lattice. The face is an ideal one, in a small cell with no other defect, and energies are electronic unless they say otherwise. The shallow zone is the first 2 to 3 Å under the face, and the deep one the next as many. The values are for one atom going under, while any others stay on the face. Our check against measurements, mostly quoted ones, had only lone atoms in pure metals, with no halogen and only two on a lattice site. It added the interstitials' zero-point energies. For the deepest H's energy against the enthalpy of solution in the bulk, in 14 cases (H), rev-vdW-DF2 was off by a mean 0.11 eV (24% of their mean size), and by 21% in the changes between them, which met our mark. The first figure is 42% in RPBE, 52% in BEEF-vdW and 23% in r²SCAN+rVV10. For the face's state against the deepest, beside the enthalpy of segregation, in 15 cases (C, S, Si and H), rev-vdW-DF2 was off by a mean 0.29 eV (23% of their mean size), and by 56% in the changes between them, which missed our mark. The first figure is 25% in RPBE, 25% in BEEF-vdW and 30% in r²SCAN+rVV10. Those on a lattice site were off by 0.70 eV (50%) and 0.75 eV (79%), against measurements that we had marked beforehand as weak. For the barriers against measured ones, most of which are of diffusion in the bulk and were set beside the inner hop's, in 15 cases (C, H, N and O), rev-vdW-DF2 was off by a mean 0.24 eV (18% of their mean size), and by 34% in the changes between them, which missed our mark. The first figure is 17% in RPBE, 19% in BEEF-vdW and 19% in r²SCAN+rVV10."], "members": [{"member": "1.1 on each nm²", "rev-vdW-DF2": 1.1, "RPBE": 1.29, "BEEF-vdW": 1.29, "r²SCAN+rVV10": 1.26}, {"member": "4.6 on each nm²", "note": "The top before the deep state may be too high, as another route couldn't be settled in DFT. Its proposed saddle didn't converge.", "rev-vdW-DF2": 0.45, "RPBE": 0.62, "BEEF-vdW": 0.57, "r²SCAN+rVV10": 0.49}, {"member": "10.3 on each nm²", "note": "The layer has rebuilt the face, with one of the film's atoms 1.9 Å off its clean site. The film's sites are counted from that form, and other such forms may be lower. The top before the deep state has a minimum on its inner side that lies 0.07 eV under that side's state, so the barrier from there is that much higher.", "rev-vdW-DF2": -0.27, "RPBE": -0.31, "BEEF-vdW": -0.18, "r²SCAN+rVV10": -0.38}], "agreement": {"margin": 0.05, "all methods": {"on_each_member's_sign": {"agree": 3, "disagree": 0}, "on_each_pair's_order": {"agree": 3, "disagree": 0}}, "RPBE against rev-vdW-DF2": {"on_each_member's_sign": {"agree": 3, "disagree": 0}, "on_each_pair's_order": {"agree": 3, "disagree": 0}, "mean_difference": 0.107, "mean_absolute_difference_as_percent_of_the_mean_size": 22.0, "mean_absolute_difference_in_changes_between_members_as_percent_of_their_mean_size": 16.8}, "BEEF-vdW against rev-vdW-DF2": {"on_each_member's_sign": {"agree": 3, "disagree": 0}, "on_each_pair's_order": {"agree": 3, "disagree": 0}, "mean_difference": 0.133, "mean_absolute_difference_as_percent_of_the_mean_size": 22.0, "mean_absolute_difference_in_changes_between_members_as_percent_of_their_mean_size": 7.3}, "r²SCAN+rVV10 against rev-vdW-DF2": {"on_each_member's_sign": {"agree": 3, "disagree": 0}, "on_each_pair's_order": {"agree": 3, "disagree": 0}, "mean_difference": 0.03, "mean_absolute_difference_as_percent_of_the_mean_size": 17.0, "mean_absolute_difference_in_changes_between_members_as_percent_of_their_mean_size": 19.7}}}, {"quantity": "the deep state's energy over that on the face, in eV", "methods_and_checks": ["Plane-wave PAW DFT in VASP 6.6.1, with its usual datasets at 450 eV. rev-vdW-DF2 made the structures, from the proposals of the learned potential PET-MAD. RPBE, BEEF-vdW and r²SCAN+rVV10 are single points on those, with all lengths scaled to each one's own lattice. The face is an ideal one, in a small cell with no other defect, and energies are electronic unless they say otherwise. The shallow zone is the first 2 to 3 Å under the face, and the deep one the next as many. The values are for one atom going under, while any others stay on the face. Our check against measurements, mostly quoted ones, had only lone atoms in pure metals, with no halogen and only two on a lattice site. It added the interstitials' zero-point energies. For the deepest H's energy against the enthalpy of solution in the bulk, in 14 cases (H), rev-vdW-DF2 was off by a mean 0.11 eV (24% of their mean size), and by 21% in the changes between them, which met our mark. The first figure is 42% in RPBE, 52% in BEEF-vdW and 23% in r²SCAN+rVV10. For the face's state against the deepest, beside the enthalpy of segregation, in 15 cases (C, S, Si and H), rev-vdW-DF2 was off by a mean 0.29 eV (23% of their mean size), and by 56% in the changes between them, which missed our mark. The first figure is 25% in RPBE, 25% in BEEF-vdW and 30% in r²SCAN+rVV10. Those on a lattice site were off by 0.70 eV (50%) and 0.75 eV (79%), against measurements that we had marked beforehand as weak. For the barriers against measured ones, most of which are of diffusion in the bulk and were set beside the inner hop's, in 15 cases (C, H, N and O), rev-vdW-DF2 was off by a mean 0.24 eV (18% of their mean size), and by 34% in the changes between them, which missed our mark. The first figure is 17% in RPBE, 19% in BEEF-vdW and 19% in r²SCAN+rVV10."], "members": [{"member": "1.1 on each nm²", "rev-vdW-DF2": 1.41, "RPBE": 1.53, "BEEF-vdW": 1.57, "r²SCAN+rVV10": 1.53}, {"member": "4.6 on each nm²", "note": "The top before the deep state may be too high, as another route couldn't be settled in DFT. Its proposed saddle didn't converge.", "rev-vdW-DF2": 1.47, "RPBE": 1.6, "BEEF-vdW": 1.64, "r²SCAN+rVV10": 1.61}, {"member": "10.3 on each nm²", "note": "The layer has rebuilt the face, with one of the film's atoms 1.9 Å off its clean site. The film's sites are counted from that form, and other such forms may be lower. The top before the deep state has a minimum on its inner side that lies 0.07 eV under that side's state, so the barrier from there is that much higher.", "rev-vdW-DF2": 1.24, "RPBE": 1.13, "BEEF-vdW": 1.39, "r²SCAN+rVV10": 1.28}], "agreement": {"margin": 0.05, "all methods": {"on_each_member's_sign": {"agree": 3, "disagree": 0}, "on_each_pair's_order": {"agree": 3, "disagree": 0}}, "RPBE against rev-vdW-DF2": {"on_each_member's_sign": {"agree": 3, "disagree": 0}, "on_each_pair's_order": {"agree": 3, "disagree": 0}, "mean_difference": 0.0467, "mean_absolute_difference_as_percent_of_the_mean_size": 8.7, "mean_absolute_difference_in_changes_between_members_as_percent_of_their_mean_size": 104.3}, "BEEF-vdW against rev-vdW-DF2": {"on_each_member's_sign": {"agree": 3, "disagree": 0}, "on_each_pair's_order": {"agree": 3, "disagree": 0}, "mean_difference": 0.16, "mean_absolute_difference_as_percent_of_the_mean_size": 11.7, "mean_absolute_difference_in_changes_between_members_as_percent_of_their_mean_size": 8.7}, "r²SCAN+rVV10 against rev-vdW-DF2": {"on_each_member's_sign": {"agree": 3, "disagree": 0}, "on_each_pair's_order": {"agree": 3, "disagree": 0}, "mean_difference": 0.1, "mean_absolute_difference_as_percent_of_the_mean_size": 7.3, "mean_absolute_difference_in_changes_between_members_as_percent_of_their_mean_size": 43.5}}}, {"quantity": "the barrier from the face to the shallow state, in eV", "methods_and_checks": ["Plane-wave PAW DFT in VASP 6.6.1, with its usual datasets at 450 eV. rev-vdW-DF2 made the structures, from the proposals of the learned potential PET-MAD. RPBE, BEEF-vdW and r²SCAN+rVV10 are single points on those, with all lengths scaled to each one's own lattice. The face is an ideal one, in a small cell with no other defect, and energies are electronic unless they say otherwise. The shallow zone is the first 2 to 3 Å under the face, and the deep one the next as many. The values are for one atom going under, while any others stay on the face. Our check against measurements, mostly quoted ones, had only lone atoms in pure metals, with no halogen and only two on a lattice site. It added the interstitials' zero-point energies. For the deepest H's energy against the enthalpy of solution in the bulk, in 14 cases (H), rev-vdW-DF2 was off by a mean 0.11 eV (24% of their mean size), and by 21% in the changes between them, which met our mark. The first figure is 42% in RPBE, 52% in BEEF-vdW and 23% in r²SCAN+rVV10. For the face's state against the deepest, beside the enthalpy of segregation, in 15 cases (C, S, Si and H), rev-vdW-DF2 was off by a mean 0.29 eV (23% of their mean size), and by 56% in the changes between them, which missed our mark. The first figure is 25% in RPBE, 25% in BEEF-vdW and 30% in r²SCAN+rVV10. Those on a lattice site were off by 0.70 eV (50%) and 0.75 eV (79%), against measurements that we had marked beforehand as weak. For the barriers against measured ones, most of which are of diffusion in the bulk and were set beside the inner hop's, in 15 cases (C, H, N and O), rev-vdW-DF2 was off by a mean 0.24 eV (18% of their mean size), and by 34% in the changes between them, which missed our mark. The first figure is 17% in RPBE, 19% in BEEF-vdW and 19% in r²SCAN+rVV10."], "members": [{"member": "1.1 on each nm²", "rev-vdW-DF2": 1.47, "RPBE": 1.66, "BEEF-vdW": 1.63, "r²SCAN+rVV10": 1.68}, {"member": "4.6 on each nm²", "note": "The top before the deep state may be too high, as another route couldn't be settled in DFT. Its proposed saddle didn't converge.", "rev-vdW-DF2": 0.64, "RPBE": 0.69, "BEEF-vdW": 0.7, "r²SCAN+rVV10": 0.65}, {"member": "10.3 on each nm²", "note": "The layer has rebuilt the face, with one of the film's atoms 1.9 Å off its clean site. The film's sites are counted from that form, and other such forms may be lower. The top before the deep state has a minimum on its inner side that lies 0.07 eV under that side's state, so the barrier from there is that much higher.", "rev-vdW-DF2": 1.47, "RPBE": 1.46, "BEEF-vdW": 1.48, "r²SCAN+rVV10": 1.68}], "agreement": {"margin": 0.05, "all methods": {"on_each_member's_sign": {"agree": 3, "disagree": 0}, "on_each_pair's_order": {"agree": 2, "disagree": 0, "too_close_to_tell": 1}}, "RPBE against rev-vdW-DF2": {"on_each_member's_sign": {"agree": 3, "disagree": 0}, "on_each_pair's_order": {"agree": 2, "disagree": 0, "too_close_to_tell": 1}, "mean_difference": 0.0767, "mean_absolute_difference_as_percent_of_the_mean_size": 7.0, "mean_absolute_difference_in_changes_between_members_as_percent_of_their_mean_size": 24.1}, "BEEF-vdW against rev-vdW-DF2": {"on_each_member's_sign": {"agree": 3, "disagree": 0}, "on_each_pair's_order": {"agree": 2, "disagree": 0, "too_close_to_tell": 1}, "mean_difference": 0.0767, "mean_absolute_difference_as_percent_of_the_mean_size": 6.4, "mean_absolute_difference_in_changes_between_members_as_percent_of_their_mean_size": 18.1}, "r²SCAN+rVV10 against rev-vdW-DF2": {"on_each_member's_sign": {"agree": 3, "disagree": 0}, "on_each_pair's_order": {"agree": 2, "disagree": 0, "too_close_to_tell": 1}, "mean_difference": 0.143, "mean_absolute_difference_as_percent_of_the_mean_size": 12.0, "mean_absolute_difference_in_changes_between_members_as_percent_of_their_mean_size": 24.1}}}, {"quantity": "the barrier from the shallow state to the deep state, in eV", "methods_and_checks": ["Plane-wave PAW DFT in VASP 6.6.1, with its usual datasets at 450 eV. rev-vdW-DF2 made the structures, from the proposals of the learned potential PET-MAD. RPBE, BEEF-vdW and r²SCAN+rVV10 are single points on those, with all lengths scaled to each one's own lattice. The face is an ideal one, in a small cell with no other defect, and energies are electronic unless they say otherwise. The shallow zone is the first 2 to 3 Å under the face, and the deep one the next as many. The values are for one atom going under, while any others stay on the face. Our check against measurements, mostly quoted ones, had only lone atoms in pure metals, with no halogen and only two on a lattice site. It added the interstitials' zero-point energies. For the deepest H's energy against the enthalpy of solution in the bulk, in 14 cases (H), rev-vdW-DF2 was off by a mean 0.11 eV (24% of their mean size), and by 21% in the changes between them, which met our mark. The first figure is 42% in RPBE, 52% in BEEF-vdW and 23% in r²SCAN+rVV10. For the face's state against the deepest, beside the enthalpy of segregation, in 15 cases (C, S, Si and H), rev-vdW-DF2 was off by a mean 0.29 eV (23% of their mean size), and by 56% in the changes between them, which missed our mark. The first figure is 25% in RPBE, 25% in BEEF-vdW and 30% in r²SCAN+rVV10. Those on a lattice site were off by 0.70 eV (50%) and 0.75 eV (79%), against measurements that we had marked beforehand as weak. For the barriers against measured ones, most of which are of diffusion in the bulk and were set beside the inner hop's, in 15 cases (C, H, N and O), rev-vdW-DF2 was off by a mean 0.24 eV (18% of their mean size), and by 34% in the changes between them, which missed our mark. The first figure is 17% in RPBE, 19% in BEEF-vdW and 19% in r²SCAN+rVV10."], "members": [{"member": "1.1 on each nm²", "rev-vdW-DF2": 0.45, "RPBE": 0.42, "BEEF-vdW": 0.43, "r²SCAN+rVV10": 0.43}, {"member": "4.6 on each nm²", "note": "The top before the deep state may be too high, as another route couldn't be settled in DFT. Its proposed saddle didn't converge.", "rev-vdW-DF2": 1.32, "RPBE": 1.31, "BEEF-vdW": 1.37, "r²SCAN+rVV10": 1.46}, {"member": "10.3 on each nm²", "note": "The layer has rebuilt the face, with one of the film's atoms 1.9 Å off its clean site. The film's sites are counted from that form, and other such forms may be lower. The top before the deep state has a minimum on its inner side that lies 0.07 eV under that side's state, so the barrier from there is that much higher.", "rev-vdW-DF2": 1.86, "RPBE": 1.84, "BEEF-vdW": 1.93, "r²SCAN+rVV10": 2.07}], "agreement": {"margin": 0.05, "all methods": {"on_each_member's_sign": {"agree": 3, "disagree": 0}, "on_each_pair's_order": {"agree": 3, "disagree": 0}}, "RPBE against rev-vdW-DF2": {"on_each_member's_sign": {"agree": 3, "disagree": 0}, "on_each_pair's_order": {"agree": 3, "disagree": 0}, "mean_difference": -0.02, "mean_absolute_difference_as_percent_of_the_mean_size": 1.7, "mean_absolute_difference_in_changes_between_members_as_percent_of_their_mean_size": 1.4}, "BEEF-vdW against rev-vdW-DF2": {"on_each_member's_sign": {"agree": 3, "disagree": 0}, "on_each_pair's_order": {"agree": 3, "disagree": 0}, "mean_difference": 0.0333, "mean_absolute_difference_as_percent_of_the_mean_size": 3.9, "mean_absolute_difference_in_changes_between_members_as_percent_of_their_mean_size": 6.4}, "r²SCAN+rVV10 against rev-vdW-DF2": {"on_each_member's_sign": {"agree": 3, "disagree": 0}, "on_each_pair's_order": {"agree": 3, "disagree": 0}, "mean_difference": 0.11, "mean_absolute_difference_as_percent_of_the_mean_size": 10.2, "mean_absolute_difference_in_changes_between_members_as_percent_of_their_mean_size": 16.3}}}]}